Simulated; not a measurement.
{"material": "HfO2 with Ca on 3.12% of the cation sites and compensating vacancies on 1.56% of the O sites, as a (001) film at +1% biaxial strain", "series": ["Fluorite oxides with 1 Ca on cation sites and 1 anion vacancy, in a cell of 32 formula units, as a (001) film at +1% strain: the host changes", "HfO2 with 1 X on cation sites and 1 anion vacancy, in a cell of 32 formula units, as a (001) film at +1% strain: the element X changes", "HfO2 with 1 Ca on cation sites and 1 anion vacancy, in a cell of 32 formula units, as a (001) film: the strain changes"], "method": "Plane-wave PAW DFT in our DFT code, with static nuclei, in a neutral periodic cell of 32 formula units, Hf31CaO63. Structures were searched with the learned potential PET-MAD, which also proposed the steps, and relaxed on r²SCAN+rVV10's forces at the k-point (¼, ¼, ¼). Values in r²SCAN, PBEsol and LDA are each relaxed again in that functional, on its own lattice, and HSE06's are single points on the r²SCAN+rVV10 structures. Energies, gaps and charges are taken on four k-points that include Γ, after a search for lower electronic states, which also tries spin in the main method, and in the others if the gap is narrow. A gap is between the last filled and the first empty level there, a defect's included. The smooth cutoff is centred at 570 eV, or 510 eV in HSE06. The film is a bulk cell with no surfaces, whose plane is held at this strain from the same composition's stress-free polar phase (positive is tensile). It can stretch and shear out of that plane. The polar phase's long axis is a, its polar and spacer layers alternate along b, and its polar axis is c. Space groups are those of the pure oxides. The starting state was tested for a plateau by relaxing its atoms further, towards 0.001 eV/Å, and then its cell if they moved, and any fall of over 0.5 meV per formula unit was kept. The reversed states and any minimum on a route weren't tested so. The cations are in one fixed quasi-random arrangement. Coordinations are Hoppe's effective ones, with their weighted bond lengths. The dopants' and vacancies' sites aren't searched again in the reversed state, so it can differ in energy. Uniform reversal is a climbing elastic band on which the rows of anions along c are held in step, as is the ions' net shift along a and b. The atoms are otherwise free. A barrier is its top over the starting state. That top wasn't tested for a second unstable direction, so a lower way may lie beside it. The polarisation is half the charge that a reversal moves along c, by Berry phases. Those phases, and the images' and the reversed state's energies, are at (¼, ¼, ¼). The steepest slope is the field along c at which the band's own path would run downhill throughout. Nothing is relaxed in a field, so it only estimates the intrinsic coercive field. Real films switch by nuclei and moving walls, at lower fields. The free path holds no atoms, and its barrier depends on the cell's size. It was searched with PET-MAD, on which its way between the saddles rests. The other methods have only the saddle that is highest in the main one.", "known_errors": ["The checks against measurements give mean differences, for r²SCAN+rVV10 unless another method is named. Our marks were set beforehand. A value's is in brackets, and changes between compositions or stresses have to be within 50% of their size, with 80% going the right way.", "The polarisation by the tetragonal route, against spontaneous ones inferred from Y-doped HfO2 films: 12% off on 3 values (mark 20%). This met our marks.", "That polarisation, against √3 times the remanent one of (111) HfO2 films with Ce, Y or Zr: 2.1 times as large on 5 values (mark 20%); the changes are 46% off; 2 of 2 go the right way. This missed our marks. A remanent value counts only the part of a film that is polar and switches.", "The steepest slope of a uniform reversal's energy against its polarisation, on the route where it's least, against the coercive fields along c of (111) HfO2 films with Ce, Y or Zr: 7.7 times as large on 5 values (mark 50%). This missed our marks. Films switch by nuclei and moving walls.", "Barriers have no measured values. Other dopants weren't checked, nor the effects of vacancies or strain.", "VASP's r²SCAN+rVV10 differs by 4% on 22 barriers (of 74 meV per formula unit on average).", "In undoped crystals, on 24 barriers (of 106 meV per formula unit on average), the differences from the RPA are 5% for r²SCAN+rVV10, 7% for r²SCAN, 5% for PBEsol, 9% for LDA and 12% for HSE06.", "The free path is searched twice, the second time harder, and the lower sound one is kept. ", "Our DFT code warns that the Berry phases' mesh is coarse, but 2×2×4 k-points changed 15 polarisations by 0.3% at most.", "Another quasi-random arrangement of the dopants changed 48 uniform barriers by 11% on average, and 37 meV per formula unit at most."], "doubts": ["Some of these results are doubtful; see the notes after them."], "starting_state": {"r²SCAN+rVV10": {"a_b_c_A": [5.288, 5.071, 5.033], "volume_per_cation_site_A3": 33.74, "by_element": {"Ca": {"coordination": 6.0, "bond_A": 2.304, "bader_charge_e": 1.58}, "Hf": {"coordination": 6.6, "bond_A": 2.135, "bader_charge_e": 2.73}, "O": {"coordination": 3.4, "bond_A": 2.137, "bader_charge_e": -1.37}}, "mean_anion_shifts_from_fluorite_A": {"tetragonal_along_a": 0.352, "polar_along_c": 0.268, "antipolar_along_c": 0.27}, "mean_stress_in_the_plane_GPa": 4.5}, "gap_eV": {"r²SCAN+rVV10": 4.02, "HSE06": 5.19}}, "uniform_reversal": {"by the tetragonal structure": {"motion": "The threefold oxygens go back through their fluorite sites, and the same layers end polar.", "barrier_meV_per_formula_unit": {"r²SCAN+rVV10": 70.3, "r²SCAN": 67.5, "PBEsol": 65.5, "LDA": 67.0, "HSE06": 66.9}, "polarisation_uC_per_cm2": {"r²SCAN+rVV10": 46.3, "r²SCAN": 44.4, "PBEsol": 46.9, "LDA": 49.6}, "reversed_state's_energy_meV_per_formula_unit": {"r²SCAN+rVV10": 15.0, "r²SCAN": 14.1, "PBEsol": 13.3, "LDA": 14.1}, "no_field": "In r²SCAN+rVV10, r²SCAN, PBEsol and LDA the band takes another way, or is too irregular for one.", "r²SCAN+rVV10": {"tetragonal_minimum": "none, so the band may pass by other structures", "anions'_mean_travel_against_the_cations_A": 0.52, "effective_charge_of_an_anion_over_that_travel_e": -1.91, "images": {"charge_switched_uC_per_cm2": [0.0, 3.9, 7.7, 12.8, 18.6, 24.6, 30.4, 36.4, 44.0, 45.7, 45.7, 44.5, 56.9, 71.4, 80.3, 87.8, 92.7], "energy_meV_per_formula_unit": [0.0, 3.4, 11.8, 27.7, 45.5, 59.6, 67.6, 70.1, 67.9, 65.8, 65.8, 39.8, 36.2, 48.6, 43.2, 21.6, 15.0], "largest_force_left_eV_per_A": 0.08}}, "top": {"r²SCAN+rVV10": {"a_b_c_A": [5.288, 5.071, 5.041], "angles_deg": [90.6, 91.4, 90.0], "volume_per_cation_site_A3": 33.78, "by_element": {"Ca": {"coordination": 6.5, "bond_A": 2.323, "bader_charge_e": 1.58}, "Hf": {"coordination": 6.1, "bond_A": 2.122, "bader_charge_e": 2.73}, "O": {"coordination": 3.1, "bond_A": 2.126, "bader_charge_e": -1.37}}, "mean_anion_shifts_from_fluorite_A": {"tetragonal_along_a": 0.303, "polar_along_c": 0.059, "antipolar_along_c": 0.05}, "mean_stress_in_the_plane_GPa": 3.8}, "gap_eV": {"r²SCAN+rVV10": 4.52, "HSE06": 5.68}}}, "with the layers changing roles": {"motion": "The spacer layers turn polar as the polar ones turn into spacers. Halfway is the Pbcn structure, or the tetragonal one where the antipolar shift vanishes.", "barrier_meV_per_formula_unit": {"r²SCAN+rVV10": 35.0, "r²SCAN": 23.2, "PBEsol": 27.4, "LDA": 38.8, "HSE06": 24.3}, "HSE06_along_the_band": {"about": "The r²SCAN+rVV10 top is image 17, where the start is 0. HSE06 was run on each inner image whose r²SCAN+rVV10 energy over the start is positive and exceeds 80% of HSE06's at that top, and its highest counts as its top. Its own path wasn't relaxed.", "energy_by_image_meV_per_formula_unit": {"3": 18.6, "4": 17.2, "5": 11.1, "7": 8.4, "8": 10.0, "9": 5.4, "15": 4.5, "16": 15.5, "17": 21.2, "18": 20.9, "19": 19.2, "20": 22.3, "21": 24.3, "22": 22.1, "23": 16.3}}, "polarisation_uC_per_cm2": {"r²SCAN+rVV10": 47.3, "r²SCAN": 44.7, "PBEsol": 47.3, "LDA": 50.2}, "steepest_slope_as_a_field_there_and_back_MV_per_cm": {"r²SCAN+rVV10": [24.3, 16.2], "r²SCAN": [25.2, 18.4], "PBEsol": [25.4, 18.1], "LDA": [26.0, 17.4]}, "reversed_state's_energy_meV_per_formula_unit": {"r²SCAN+rVV10": 14.1, "r²SCAN": 13.2, "PBEsol": 14.7, "LDA": 16.8}, "antipolar_shift_near_halfway_A": {"r²SCAN+rVV10": 0.25, "r²SCAN": 0.26, "PBEsol": 0.25, "LDA": 0.25}, "r²SCAN+rVV10": {"note": "A structure on the way lies below both polar states, so they're only metastable against it.", "anions'_mean_travel_against_the_cations_A": 0.529, "effective_charge_of_an_anion_over_that_travel_e": -1.91, "images": {"charge_switched_uC_per_cm2": [0.0, 3.3, 7.7, 12.3, 16.2, 19.0, 21.2, 24.8, 28.8, 33.0, 38.0, 42.7, 46.9, 51.2, 55.1, 59.6, 64.7, 69.5, 73.9, 78.2, 81.7, 84.1, 87.4, 90.8, 94.5], "energy_meV_per_formula_unit": [0.0, 4.6, 16.3, 25.3, 25.0, 18.9, 14.3, 18.3, 22.9, 20.4, 13.1, 2.6, -11.6, -14.0, 6.5, 22.6, 31.7, 35.0, 31.7, 26.3, 28.8, 30.4, 26.5, 18.5, 14.1], "largest_force_left_eV_per_A": 0.07}}, "top": {"r²SCAN+rVV10": {"a_b_c_A": [5.288, 5.071, 5.112], "angles_deg": [90.1, 84.7, 90.0], "volume_per_cation_site_A3": 34.13, "by_element": {"Ca": {"coordination": 5.9, "bond_A": 2.283, "bader_charge_e": 1.58}, "Hf": {"coordination": 6.4, "bond_A": 2.112, "bader_charge_e": 2.72}, "O": {"coordination": 3.3, "bond_A": 2.118, "bader_charge_e": -1.37}}, "mean_anion_shifts_from_fluorite_A": {"tetragonal_along_a": 0.386, "polar_along_c": -0.118, "antipolar_along_c": 0.266}, "mean_stress_in_the_plane_GPa": -0.9}, "gap_eV": {"r²SCAN+rVV10": 4.03, "HSE06": 5.19}}}, "across the cation planes": {"motion": "The threefold oxygens go on through a plane of cations, by the Pbcm structure. That moves charge the opposite way to the other two routes.", "barrier_meV_per_formula_unit": {"r²SCAN+rVV10": 167.5, "r²SCAN": 182.4, "PBEsol": 168.7, "LDA": 162.5, "HSE06": 199.4}, "polarisation_uC_per_cm2": {"r²SCAN+rVV10": 67.5, "r²SCAN": 68.9, "PBEsol": 67.1, "LDA": 66.4}, "steepest_slope_as_a_field_there_and_back_MV_per_cm": {"r²SCAN+rVV10": [18.1, 18.0], "r²SCAN": [18.9, 18.9], "PBEsol": [18.2, 18.2], "LDA": [18.6, 18.6]}, "reversed_state's_energy_meV_per_formula_unit": {"r²SCAN+rVV10": -0.1, "r²SCAN": -0.1, "PBEsol": -0.1, "LDA": -0.1}, "r²SCAN+rVV10": {"anions'_mean_travel_against_the_cations_A": 0.703, "effective_charge_of_an_anion_over_that_travel_e": -2.05, "images": {"charge_switched_uC_per_cm2": [0.0, 7.5, 17.6, 31.4, 48.5, 67.4, 86.4, 103.6, 117.3, 127.4, 134.9], "energy_meV_per_formula_unit": [0.0, 9.3, 41.8, 93.4, 144.6, 167.2, 144.4, 93.0, 41.4, 9.0, -0.1], "largest_force_left_eV_per_A": 0.04}}, "top": {"r²SCAN+rVV10": {"a_b_c_A": [5.288, 5.071, 4.893], "volume_per_cation_site_A3": 32.8, "by_element": {"Ca": {"coordination": 5.4, "bond_A": 2.287, "bader_charge_e": 1.58}, "Hf": {"coordination": 6.2, "bond_A": 2.124, "bader_charge_e": 2.72}, "O": {"coordination": 3.1, "bond_A": 2.116, "bader_charge_e": -1.36}}, "mean_anion_shifts_from_fluorite_A": {"tetragonal_along_a": 0.354, "polar_along_c": 0.602, "antipolar_along_c": 0.602}, "mean_stress_in_the_plane_GPa": 4.5}, "gap_eV": {"r²SCAN+rVV10": 3.67, "HSE06": 4.79}}}}, "easiest_uniform_route": {"r²SCAN+rVV10": "with the layers changing roles", "r²SCAN": "with the layers changing roles", "PBEsol": "with the layers changing roles", "LDA": "with the layers changing roles", "HSE06": "with the layers changing roles"}, "lowest_free_path_found": {"search": "PET-MAD relaxed 14 paths, towards 3 reversed states. The one that was kept, by its r²SCAN+rVV10 top, began as the route with the layers changing roles, taken as a moving front. It has 4 high summits in PET-MAD, of which r²SCAN+rVV10 refined 1.", "barrier_meV_per_formula_unit": {"r²SCAN+rVV10": 32.2, "r²SCAN": 20.1, "PBEsol": 22.6, "LDA": 34.1, "HSE06": 19.5}, "PET-MAD": {"deepest_well_on_the_way_under_both_polar_states_meV_per_formula_unit": 40}, "r²SCAN+rVV10": {"barrier_eV_per_cell": 1.03, "barrier_over_the_lowest_uniform_one": 0.92, "rows_of_oxygen_at_the_top": {"under a fifth of the way": 0, "on their way": 14, "over four fifths of the way": 2}}, "top": {"r²SCAN+rVV10": {"a_b_c_A": [5.288, 5.071, 5.108], "angles_deg": [90.1, 84.9, 90.0], "volume_per_cation_site_A3": 34.1, "by_element": {"Ca": {"coordination": 5.9, "bond_A": 2.293, "bader_charge_e": 1.58}, "Hf": {"coordination": 6.4, "bond_A": 2.114, "bader_charge_e": 2.72}, "O": {"coordination": 3.3, "bond_A": 2.12, "bader_charge_e": -1.37}}, "mean_anion_shifts_from_fluorite_A": {"tetragonal_along_a": 0.379, "polar_along_c": -0.118, "antipolar_along_c": 0.261}, "mean_stress_in_the_plane_GPa": -0.3}, "gap_eV": {"r²SCAN+rVV10": 4.07, "HSE06": 5.23}}}, "changes": {"from": "HfO2 with Ca on 3.12% of the cation sites and compensating vacancies on 1.56% of the O sites, as a (001) film at 0% biaxial strain", "the barrier to uniform reversal by the tetragonal structure, in meV per formula unit": {"r²SCAN+rVV10": 1.3, "r²SCAN": -2.1, "PBEsol": 0.8, "LDA": 4.2, "HSE06": 2.6, "methods_agree_on_the_sign": "no"}, "the barrier to uniform reversal with the layers changing roles, in meV per formula unit": {"r²SCAN+rVV10": -36.9, "r²SCAN": -20.5, "PBEsol": -19.6, "HSE06": -42.7, "methods_agree_on_the_sign": "yes", "note": "The other case's record lists a doubt on this."}, "the barrier to uniform reversal across the cation planes, in meV per formula unit": {"r²SCAN+rVV10": -0.4, "r²SCAN": 2.2, "PBEsol": -0.8, "LDA": -4.7, "HSE06": 2.7, "methods_agree_on_the_sign": "no"}, "the barrier on the lowest free path found, in meV per formula unit": {"r²SCAN+rVV10": -3.6, "r²SCAN": -15.3, "PBEsol": -9.5, "LDA": -0.8, "HSE06": -17.5, "methods_agree_on_the_sign": "too close to tell", "note": "The other case's record lists a doubt on this. The two paths lead to different reversed states, by different routes, which the methods can rank differently."}, "the polarisation that reverses by the tetragonal structure, in μC/cm²": {"r²SCAN+rVV10": -3.2, "r²SCAN": -3.5, "PBEsol": -3.1, "LDA": -2.5, "methods_agree_on_the_sign": "yes"}, "the polarisation that reverses across the cation planes, in μC/cm²": {"r²SCAN+rVV10": 1.0, "r²SCAN": 1.3, "PBEsol": 0.8, "LDA": 0.3, "methods_agree_on_the_sign": "too close to tell"}}, "r²SCAN+rVV10_structure_at_the_top_with_the_layers_changing_roles": {"cell_A": [[10.575, 0.0, 0.0], [0.0, 10.143, 0.0], [0.939, -0.022, 10.182]], "fractional_positions": {"Ca": "0.0146 0.9887 0.0234", "Hf": "0.0204 0.9903 0.5412; 0.9839 0.2276 0.2569; 0.9781 0.2616 0.7827; 0.0089 0.4887 0.0407; 0.0300 0.4792 0.5217; 0.9768 0.7538 0.2752; 0.9985 0.7200 0.7420; 0.2229 0.9984 0.2738; 0.2333 0.0172 0.7631; 0.2565 0.2626 0.0403; 0.2796 0.2646 0.5251; 0.2343 0.5226 0.2574; 0.2300 0.4916 0.7857; 0.2677 0.7688 0.0235; 0.2702 0.7665 0.5382; 0.5205 0.9876 0.0224; 0.5191 0.9886 0.5374; 0.4831 0.2287 0.2576; 0.4782 0.2567 0.7808; 0.5057 0.4852 0.0381; 0.5263 0.4837 0.5282; 0.4748 0.7494 0.2745; 0.4893 0.7311 0.7583; 0.7277 0.0069 0.2689; 0.7408 0.0247 0.7586; 0.7584 0.2687 0.0408; 0.7779 0.2674 0.5283; 0.7334 0.5200 0.2652; 0.7315 0.4988 0.7856; 0.7562 0.7580 0.0358; 0.7674 0.7681 0.5385", "O": "0.1465 0.1217 0.1342; 0.0611 0.0945 0.3704; 0.1778 0.1011 0.5939; 0.0630 0.1002 0.8357; 0.1088 0.3719 0.1686; 0.1949 0.4032 0.4191; 0.1180 0.3575 0.6587; 0.1312 0.3571 0.9151; 0.1590 0.6072 0.0979; 0.0642 0.6007 0.3552; 0.1582 0.6128 0.6326; 0.0651 0.5936 0.8698; 0.1173 0.8547 0.1660; 0.1591 0.8730 0.4187; 0.1179 0.8642 0.6633; 0.1754 0.8808 0.9046; 0.4072 0.1437 0.0970; 0.3153 0.1509 0.3538; 0.4158 0.1446 0.6265; 0.3119 0.1571 0.8695; 0.3594 0.3819 0.1651; 0.4442 0.3494 0.4184; 0.3666 0.3935 0.6591; 0.3830 0.3934 0.9117; 0.3968 0.6358 0.1288; 0.3127 0.6563 0.3698; 0.4193 0.6445 0.6009; 0.3192 0.6478 0.8560; 0.3612 0.8928 0.1554; 0.4095 0.8794 0.4151; 0.3686 0.8862 0.6650; 0.4379 0.8528 0.9154; 0.6431 0.1187 0.1268; 0.5635 0.0955 0.3669; 0.6695 0.1091 0.5998; 0.5651 0.0990 0.8529; 0.6089 0.3709 0.1664; 0.6919 0.4028 0.4217; 0.6175 0.3635 0.6636; 0.6332 0.3640 0.9133; 0.6507 0.6084 0.1094; 0.5639 0.6024 0.3598; 0.6621 0.6143 0.6320; 0.5716 0.6020 0.8752; 0.6056 0.8620 0.1551; 0.6622 0.8759 0.4131; 0.6190 0.8690 0.6657; 0.7055 0.9093 0.9228; 0.8911 0.1465 0.1115; 0.8137 0.1507 0.3599; 0.9103 0.1430 0.6263; 0.8118 0.1672 0.8665; 0.8602 0.3875 0.1676; 0.9420 0.3484 0.4181; 0.8671 0.3959 0.6601; 0.8808 0.4010 0.9148; 0.8980 0.6395 0.1239; 0.8121 0.6573 0.3698; 0.9202 0.6414 0.5950; 0.8260 0.6688 0.8593; 0.8527 0.8787 0.1587; 0.9105 0.8777 0.4235; 0.8726 0.8828 0.6800"}}, "notes_on_the_results": {"doubts": ["In PET-MAD the free path passes through a structure 40 meV per formula unit below both polar states. The barrier that is given counts from the start, and the climb out of that structure is larger.", "On the free path HSE06 has only a point at the r²SCAN+rVV10 top, and is much lower there. Its own top may lie elsewhere on that path and be higher."]}, "run_times": ["tighter r²SCAN+rVV10 relaxations of the phases in our DFT code, 5 runs (95 atoms): 64 to 168 s each on 8 vCPUs (AMD EPYC, Intel Xeon).", "one route's r²SCAN+rVV10 relaxations and elastic bands in our DFT code, with starts and steps from PET-MAD, 3 runs (95 atoms): 756 to 3,561 s each on 8 vCPUs (AMD EPYC, Intel Xeon).", "a search for paths with PET-MAD, and its r²SCAN+rVV10 saddles in our DFT code, 2 runs (95 atoms): 1,303 to 2,274 s each on 16 vCPUs (Intel Xeon).", "r²SCAN+rVV10 single points in our DFT code, with a search for lower electronic states and Bader charges (95 atoms): 2,420 s on 8 vCPUs (Intel Xeon).", "the phases, bands and saddle relaxed again in r²SCAN, in our DFT code, with steps from PET-MAD (95 atoms): 4,815 s on 8 vCPUs (Intel Xeon).", "tighter r²SCAN relaxations of the phases in our DFT code (95 atoms): 381 s on 8 vCPUs (Intel Xeon).", "r²SCAN single points in our DFT code, with a search for lower electronic states (95 atoms): 1,144 s on 8 vCPUs (Intel Xeon).", "the phases, bands and saddle relaxed again in PBEsol, in our DFT code, with steps from PET-MAD (95 atoms): 2,226 s on 8 vCPUs (Intel Xeon).", "tighter PBEsol relaxations of the phases in our DFT code (95 atoms): 275 s on 8 vCPUs (Intel Xeon).", "PBEsol single points in our DFT code, with a search for lower electronic states (95 atoms): 315 s on 8 vCPUs (Intel Xeon).", "the phases, bands and saddle relaxed again in LDA, in our DFT code, with steps from PET-MAD (95 atoms): 2,707 s on 8 vCPUs (Intel Xeon).", "tighter LDA relaxations of the phases in our DFT code (95 atoms): 151 s on 8 vCPUs (Intel Xeon).", "LDA single points in our DFT code, with a search for lower electronic states (95 atoms): 168 s on 8 vCPUs (Intel Xeon).", "HSE06 single points in our DFT code, with a search for lower electronic states (95 atoms): 3,182 s on 16 vCPUs (Intel Xeon).", "r²SCAN+rVV10 single points in our DFT code, with a search for lower electronic states and Berry phases (95 atoms): 3,030 s on 8 vCPUs (AMD EPYC).", "r²SCAN single points in our DFT code, with a search for lower electronic states and Berry phases (95 atoms): 3,390 s on 8 vCPUs (AMD EPYC).", "PBEsol single points in our DFT code, with a search for lower electronic states and Berry phases (95 atoms): 873 s on 8 vCPUs (Intel Xeon).", "LDA single points in our DFT code, with a search for lower electronic states and Berry phases (95 atoms): 1,115 s on 8 vCPUs (AMD EPYC).", "HSE06 single points in our DFT code, with a search for lower electronic states (95 atoms): 124 s on one H100."]}